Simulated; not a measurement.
{"formula": "CuCr2(P2O7)2", "space_group": "P2_1/c", "property": "relaxed structure and formation energy", "method": {"name": "r²SCAN+U (U = 1 eV on Cr)", "program": "dft", "known_error": "On oxides and halides with a U in our tests, it missed measured formation enthalpies by 0.03 eV per atom and volumes by 1% on average. Its competing phases and elements may have used any of our builds. Put on one zero, their energies agreed within 0.13 meV per atom in nine of ten, but about one magnetic run in fifty ended in another state."}, "notes": ["A learned potential took the relaxation's first steps, and DFT finished it. No distortion of lower symmetry was looked for, except any that an order of spins or orbitals brings, so the crystal may be unstable against one.", "The hull is built from a list of measured and predicted phases of these elements, in the same method. Most of those were relaxed by a learned potential and then loosely by DFT, which in a few left the potential's cell as it was.", "The energies of the metals with a U, and of O₂, F₂ and Cl₂, each have a shift that is fitted to measured formation enthalpies.", "A label such as P1 counts that element's sites, in the structure's order.", "The formation energy is relative to fcc Cu, Cr's fitted energy, black P (measured enthalpies usually start from red P or else from white P, which lies higher) and O₂'s fitted energy.", "Our list of phases has no other structure of this formula, so none was compared.", "r²SCAN binds monovalent Cu in oxides too weakly against divalent Cu and the metal, by about 0.1 eV for each Cu atom in our test against measurement. So it makes Cu₂O unstable against CuO and Cu, though the real one is stable.", "Its gap is called direct or indirect in the zone of the magnetic cell, which is twice as large as the crystal's primitive cell and folds its bands.", "r²SCAN+U can choose the wrong magnetic order, or give one to a crystal that really has none."], "caution": "Some of these results are doubtful; see the notes after them.", "structure": {"cell": {"a": 6.564, "b": 5.139, "c": 16.539, "beta": 111.19}, "sites": [["Cu", "2a", 0, 0, 0], ["Cr", "4e", 0.2111, 0.2449, 0.8841], ["P", "4e", 0.1144, 0.2531, 0.6698], ["P", "4e", 0.4564, 0.2235, 0.5966], ["O", "4e", 0.0225, 0.539, 0.8859], ["O", "4e", 0.0448, 0.5184, 0.621], ["O", "4e", 0.1226, 0.2215, 0.2603], ["O", "4e", 0.2613, 0.1996, 0.0127], ["O", "4e", 0.3591, 0.222, 0.6726], ["O", "4e", 0.3646, 0.5794, 0.3798], ["O", "4e", 0.4756, 0.0526, 0.4108]], "relaxed_in": "r²SCAN+U (U = 1 eV on Cr)", "before_relaxation": {"source": "a guess, made by putting other elements into another crystal's structure, and relaxing or resizing it with learned potentials", "space_group": "P2_1/c", "cell": {"a": 6.65, "b": 5.217, "c": 16.75, "beta": 110.9}, "sites": [["Cu", "2a", 0, 0, 0], ["Cr", "4e", 0.2136, 0.2453, 0.8828], ["P", "4e", 0.1115, 0.2495, 0.6693], ["P", "4e", 0.4523, 0.231, 0.5941], ["O", "4e", 0.0217, 0.5312, 0.881], ["O", "4e", 0.0296, 0.5059, 0.6194], ["O", "4e", 0.1328, 0.2253, 0.26], ["O", "4e", 0.2608, 0.2051, 0.0103], ["O", "4e", 0.3474, 0.2276, 0.666], ["O", "4e", 0.3796, 0.5649, 0.3832], ["O", "4e", 0.4655, 0.0361, 0.4085]]}}, "values": {"formation_energy_eV_per_atom": -2.324, "energy_above_hull_meV_per_atom": 0, "band_gap_eV": 1.59, "gap_is_direct": true, "least_direct_gap_eV": 1.59, "density_g_per_cm3": 3.29, "volume_Å3_per_atom": 12.38, "magnetic_order": "antiferromagnetic", "kind_of_order_is_decided_in_this_method": true, "net_moment_μB_per_formula_unit": 0.0, "dimensions_of_bonding": 3, "is_polar": false, "nearest_neighbours_Å": {"P–O": 1.48, "Cr–O": 1.92, "Cu–O": 1.92}, "neighbours": {"Cu": "4 O (2 at 1.92 and 2 at 1.94 Å) [CuO₄ square, angles 83 to 97°]", "Cr": "6 O at 1.92 to 2.04 Å [CrO₆ octahedron, angles 78 to 96°]", "P1 and P2": "4 O at 1.48 to 1.60 Å", "O1, O3, O6 and O7": "1 P at 1.48 to 1.51 Å and 1 Cr at 1.92 to 1.96 Å (P–O–Cr 139 to 162°)", "O2 and O4": "1 P at 1.56 to 1.57 Å, 1 Cu at 1.92 to 1.94 Å and 1 Cr at 2.02 to 2.04 Å", "O5": "2 P at 1.60 Å (131° apart)"}, "shortest_distances_of_other_pairs_Å": {"Cu–Cr": 3.02}, "lowest_mixture_of_other_formulas": [{"formula": "Cr2P4O13", "space_group": "P2_1/c", "share_of_atoms": 0.452, "formation_energy_eV_per_atom": -2.445, "structure_is_from": "the Materials Project"}, {"formula": "CrPO4", "space_group": "Imma", "share_of_atoms": 0.286, "formation_energy_eV_per_atom": -2.47, "structure_is_from": "the Materials Project"}, {"formula": "Cu2P2O7", "space_group": "C2/c", "share_of_atoms": 0.262, "formation_energy_eV_per_atom": -1.905, "structure_is_from": "the Materials Project"}], "energy_above_that_mixture_meV_per_atom": -13}, "notes_on_the_results": {"notes": ["Through its 4 O, Cu shares edges with 2 Cr, and corners with 4 P. Through its 6 O, Cr shares an edge with 1 Cu, and corners with 6 P. Through its 4 O, each P shares corners with 1 Cu, 3 Cr and 1 P (P–O–P 131°).", "The relaxed crystal is itself among the listed phases, one built by analogy with a form of CuFe₂P₄O₁₄.", "Occupations of the d shells' natural orbitals, out of 1 for each spin, with U = 1 eV on Cr: Cr, majority 0.98, 0.97 × 2, 0.27, 0.26 and minority 0.22, 0.21, 0.09 × 2, 0.08.", "The crystal has moments on Cu, which has no U, and in our tests on such compounds the gap in r²SCAN+U was typically a third of HSE06's."]}, "run_times": {"relaxation_and_ground_state": ["The learned potential PET-OMat, first guess at the structure, which DFT may not use (42 atoms): 14 s on 4 vCPUs (AMD EPYC).", "r²SCAN+U single point, 27 runs: from 9 s (42 atoms, 24 k-points, light settings) to 63 s (84 atoms, 40 k-points, spin-polarised) on 16 vCPUs, summing to 9.5 min.", "r²SCAN+U relaxation (42 atoms, 24 k-points, spin-polarised, 6 steps): 23 s on 16 vCPUs (AMD EPYC).", "r²SCAN+U single point with band energies, 2 runs (84 atoms, 40 k-points, spin-polarised): 2.3 min (bands at 32 k-points) and 2.4 min (bands at 39 k-points) on 16 vCPUs (AMD EPYC).", "Together these used 3.9 vCPU-hours."]}}